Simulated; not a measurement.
{"formula": "Tl2CuS6", "space_group": "C2/c", "property": "plasma frequency and Fermi velocity", "method": {"name": "r²SCAN+rVV10", "program": "The DFT code and BoltzTraP2 26.3.1", "known_error": "In our tests on 28 metals, its plasma frequencies missed the measured ones by 13% in the median and were mostly too high, most of all in the magnets Fe and FeSn, at 1.7 and 2.6 times the measured."}, "notes": ["BoltzTraP2 interpolated the bands from 336 irreducible k-points. The sums over the Fermi surface are at 300 K, without spin–orbit coupling. The plasma frequency is Drude's, unscreened. All electrons are taken to have one mean free path λ, which isn't calculated. Correlations that make electrons heavier are left out."], "structure": {"cell": {"a": 12.499, "b": 11.984, "c": 7.376, "beta": 106.34}, "sites": [["Tl", "8f", 0.2088, 0.0584, 0.4054], ["Cu", "4e", 0, 0.8253, 0.25], ["S", "8f", 0.0346, 0.0799, 0.0226], ["S", "8f", 0.1461, 0.2938, 0.816], ["S", "8f", 0.2278, 0.3004, 0.1992]], "relaxed_in": "r²SCAN+rVV10", "starting_structure": "a calculated one from the Alexandria database"}, "values": {"plasma_frequency_eV": 0.84, "rms_fermi_velocity_1e5_m_per_s": 1.66, "resistivity_times_mean_free_path_1e-16_ohm_m2": 124, "lowest_plasma_frequency_eV": 0.67, "highest_plasma_frequency_eV": 1.06, "resistivity_times_mean_free_path_along_best_axis_1e-16_ohm_m2": 82.3, "resistivity_times_mean_free_path_along_worst_axis_1e-16_ohm_m2": 192}, "ground_state": {"method": "r²SCAN+rVV10", "program": "dft", "energy_above_hull_meV_per_atom": 109, "magnetic_order": "none"}, "notes_on_the_results": {"notes": ["The plasma frequency is 1.06 eV at 5° from the normal to the bc plane, 0.74 along b and 0.67 at 5° from c, with a root mean square of 0.84. On their own k-mesh, these sums have 0.29 states per eV and atom at the Fermi level.", "The resistivity times λ is 82.3 × 10⁻¹⁶ Ω m² at 9° from the normal to the bc plane, 147 along b and 192 at 9° from c, with a harmonic mean of 124."]}, "run_times": {"this_property": ["r²SCAN+rVV10 single point with band energies, 5 runs (18 atoms, 96 k-points): from 21 s (bands at 336 k-points) to 48 s (bands at 320 k-points) on 16 vCPUs, summing to 3.0 min.", "BoltzTraP2, band interpolation and Boltzmann transport, 3 runs (18 atoms, 4 bands): from 2 s (114 irreducible k-points) to 3 s (336 irreducible k-points) on 4 vCPUs (AMD EPYC), summing to 8 s.", "Together these used 48 vCPU-minutes."]}}